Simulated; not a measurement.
{"subject": "Segregation of Ni to the coincidence interface of Cu(111) with C-terminated 3C-SiC(-1-1-1)", "series": ["Guests at the coincidence interface of Cu(111) with C-terminated 3C-SiC(-1-1-1), in which the guest changes", "Ni at the interfaces of Cu (fcc), in which the other material or the faces that meet changes"], "method": "Plane-wave PAW r²SCAN, at a cutoff of 480 eV, with no spin–orbit coupling, zero-point energy or entropy. The periodic cell has 163 sites and one guest for every 0.72 nm² of the interface, 9.1 Å from its images. Its size is fixed, and its second interface, whose atoms are held, is 14.4 Å away across the Cu. The learned potential PET-MAD proposed forms at the interface from 25 starts. r²SCAN relaxed 9 of those forms, mostly the likeliest to be lowest. The perfect crystal, in a cell of 108 sites, was searched likewise. The starts had the guest both on sites and in holes, and an atom that it replaces goes to the perfect crystal. A guest beside a vacancy wasn't tried, and a large one may lie lower there. Nor was it tried on the sites of the SiC or inside that, where it may lie lower. Relaxations ran to 0.015 eV/Å, looser than the program's default, on 6 k-points with a Gaussian smearing of 0.25 eV. Each energy is a single point on 34 k-points, at a smearing of 0.15 eV, with a search for lower electronic states, extrapolated to no smearing. In those the program solves a few k-points and interpolates to the rest, which isn't its default, and the search's trials take a coarser mesh. The other cells' meshes are about as dense. The other methods are such single points on r²SCAN's lowest structures, scaled to their own volume of Cu: PBEsol (390 eV, lengths × 0.9964) and RPBE (390 eV, lengths × 1.0269). Neighbours are an element's atoms up to 1.25 times as far as its nearest. A segregation energy is a form's energy less that of the guest's lowest form in the perfect crystal, so a negative one means that the interface binds it. Whether the guest would dissolve or precipitate isn't tested.", "known_errors": "In our tests on 6 cases at interfaces, twice the area moved the lowest segregation energy by 0.04 eV on average (8% of the mean size, and at most 0.11 eV), and the change in the work of separation by 0.07 eV on average (8% of the mean size, and at most 0.18 eV). Harder searches on other potentials found a form over 0.05 eV lower, in the bulk or at the interface, in none of 20 random cases, and on the faces in 4 of 20. None of those tests had a compound wire or SiO2. ", "lab_check": "Too few measurements could be compared to pass or fail our segregation energies at interfaces. Against the only one, a loosely measured enthalpy at Al's interface with Al₂O₃, r²SCAN bound the guest too weakly, by 57% of the measured size.", "clean_interface": {"method": "r²SCAN", "surface_cells_of_wire_and_partner": [13, 9], "angle_between_their_shortest_lattice_vectors_deg": 13.9, "wire_strain_percent": 0, "partner_principal_strains_percent": [-1.4, -1.4], "wire_thickness_A": 14.4, "partner_thickness_A": 10.3, "wire_atoms_in_a_full_layer": 13, "wire_atoms_added_at_the_interface": 0, "wires_outer_layers": [{"atoms": 13, "spacing_from_the_partners_first_layer_A": 1.86}], "pairs_across_the_interface": {"Cu-C": {"shortest_A": 1.98, "within_2.5_A": {"pairs_per_nm2": 26.4, "mean_A": 2.25}}, "Cu-Si": {"shortest_A": 2.51, "within_2.92_A": {"pairs_per_nm2": 16.7, "mean_A": 2.69}}}, "work_of_separation_J_m2": 3.07, "work_of_parting_one_layer_within_the_wire_J_m2": 3.39, "found_by": "learned potentials' searches over translations and the number of the wire's atoms, with the lowest forms relaxed in r²SCAN. The orientation and termination were chosen, and the interface was kept sharp."}, "in_the_perfect_crystal": [{"form": "in place of Cu", "r²SCAN": {"site_without_the_guest": {"neighbours": "12 Cu at a mean 2.53 Å", "Voronoi_volume_A3": 11.4}, "guest_to_neighbours_A": {"Cu": [2.51, 2.51, 2.52, 2.52, 2.52, 2.52, 2.52, 2.52, 2.52, 2.52, 2.52, 2.52]}, "guest_Voronoi_volume_A3": 11.3, "largest_move_of_the_host_A": 0.01, "guest_Bader_charge_e": -0.08, "guest_Hirshfeld_moment_muB": 0.0}, "PBEsol": {"guest_Hirshfeld_moment_muB": 0.0}, "RPBE": {"guest_Hirshfeld_moment_muB": 0.0}}], "at_the_interface": [{"form": "in place of Cu, 3.0 Å from the plane", "such_places_per_nm2": 4.17, "r²SCAN": {"site_without_the_guest": {"neighbours": "12 Cu at a mean 2.52 Å", "Voronoi_volume_A3": 11.4}, "guest_to_neighbours_A": {"Cu": [2.47, 2.48, 2.5, 2.5, 2.5, 2.51, 2.51, 2.52, 2.52, 2.53, 2.54, 2.55]}, "guest_Voronoi_volume_A3": 11.2, "largest_move_of_the_host_A": 0.08, "guest_Bader_charge_e": -0.1, "guest_Hirshfeld_moment_muB": 0.0, "segregation_energy_eV": -0.04}, "PBEsol": {"guest_Hirshfeld_moment_muB": 0.0}, "RPBE": {"guest_Hirshfeld_moment_muB": 0.0}}, {"form": "in place of Cu, 1.0 Å from the plane (the tightest site)", "such_places_per_nm2": 1.39, "r²SCAN": {"site_without_the_guest": {"neighbours": "1 C at a mean 1.98 Å and 9 Cu at a mean 2.53 Å", "Voronoi_volume_A3": 11.2}, "guest_to_neighbours_A": {"C": [1.94], "Cu": [2.48, 2.48, 2.49, 2.51, 2.52, 2.52, 2.54, 2.54, 2.54]}, "guest_Voronoi_volume_A3": 10.9, "largest_move_of_the_host_A": 0.04, "guest_Bader_charge_e": 0.07, "guest_Hirshfeld_moment_muB": 0.0, "segregation_energy_eV": -0.01}}, {"form": "in place of Cu, 3.0 Å from the plane", "such_places_per_nm2": 4.17, "r²SCAN": {"site_without_the_guest": {"neighbours": "12 Cu at a mean 2.53 Å", "Voronoi_volume_A3": 11.4}, "guest_to_neighbours_A": {"Cu": [2.45, 2.49, 2.5, 2.51, 2.51, 2.51, 2.51, 2.52, 2.52, 2.54, 2.55, 2.55]}, "guest_Voronoi_volume_A3": 11.2, "largest_move_of_the_host_A": 0.06, "guest_Bader_charge_e": -0.09, "guest_Hirshfeld_moment_muB": 0.0, "segregation_energy_eV": 0.01}}, {"form": "in place of Cu, 3.0 Å from the plane", "such_places_per_nm2": 1.39, "r²SCAN": {"site_without_the_guest": {"neighbours": "12 Cu at a mean 2.53 Å", "Voronoi_volume_A3": 11.4}, "guest_to_neighbours_A": {"Cu": [2.51, 2.51, 2.51, 2.51, 2.51, 2.51, 2.52, 2.52, 2.52, 2.52, 2.52, 2.52]}, "guest_Voronoi_volume_A3": 11.3, "largest_move_of_the_host_A": 0.04, "guest_Bader_charge_e": -0.07, "guest_Hirshfeld_moment_muB": 0.0, "segregation_energy_eV": 0.02}}, {"form": "in place of Cu, 0.9 Å from the plane", "such_places_per_nm2": 4.17, "r²SCAN": {"site_without_the_guest": {"neighbours": "2 C at a mean 2.39 Å, 9 Cu at a mean 2.53 Å and 1 Si at a mean 2.51 Å", "Voronoi_volume_A3": 11.3}, "guest_to_neighbours_A": {"C": [2.26, 2.34], "Si": [2.42], "Cu": [2.43, 2.49, 2.49, 2.54, 2.55, 2.59, 2.59, 2.6, 2.61]}, "guest_Voronoi_volume_A3": 11.1, "largest_move_of_the_host_A": 0.09, "guest_Bader_charge_e": 0.2, "guest_Hirshfeld_moment_muB": 0.55, "segregation_energy_eV": 0.03}}, {"form": "in place of Cu, 3.0 Å from the plane (the roomiest site)", "such_places_per_nm2": 4.17, "r²SCAN": {"site_without_the_guest": {"neighbours": "12 Cu at a mean 2.53 Å", "Voronoi_volume_A3": 11.5}, "guest_to_neighbours_A": {"Cu": [2.46, 2.48, 2.49, 2.5, 2.51, 2.52, 2.52, 2.52, 2.53, 2.54, 2.56, 2.57]}, "guest_Voronoi_volume_A3": 11.3, "largest_move_of_the_host_A": 0.06, "guest_Bader_charge_e": -0.08, "guest_Hirshfeld_moment_muB": 0.0, "segregation_energy_eV": 0.04}}], "lowest_form": {"segregation_energy_eV": {"r²SCAN": -0.04, "PBEsol": -0.03, "RPBE": -0.02}, "agreement": "In r²SCAN, PBEsol and RPBE the value is within 0.05 eV of zero."}, "cohesion": {"method": "The cell is parted between its two materials by 13 Å of vacuum, with a dipole correction, and relaxed. The change in the work of separation is the guest's energy on the faces less that in its lowest form at the interface (Rice and Wang's measure), so a positive one strengthens it and a negative one embrittles it. This is ideal brittle parting, with no plasticity, and it matters only as far as the guest gathers there. r²SCAN relaxed 4 of the potential's forms on the faces. The two materials stay joined at the cell's second interface.", "lab_check": "This sort missed its lab check, of the sign of a guest's effect on adhesion. With the guest in the lowest form that counted on either face, r²SCAN (in some cases r²SCAN+rVV10) had the right sign in 12 of 13 cases where it lowers a measured adhesion, and in 6 of 11 where it raises one (3 of 11 before we found values on oxides' faces unsound, and stopped counting them). With the guest kept on the wire's face those were 9 of 13 and 9 of 11. Most of the measurements are loose, and a bare face can be far more reactive than a real one.", "doubts": ["Some of these results are doubtful; see the notes after them."], "with_the_guest_on_the_face_of_the_wire": {"form": "in place of Cu, 2.0 Å beneath the outermost plane of the face of Cu", "r²SCAN": {"site_without_the_guest": {"neighbours": "12 Cu at a mean 2.52 Å", "Voronoi_volume_A3": 11.3}, "guest_to_neighbours_A": {"Cu": [2.49, 2.49, 2.49, 2.51, 2.51, 2.51, 2.52, 2.52, 2.52, 2.52, 2.52, 2.52]}, "guest_Voronoi_volume_A3": 11.2, "largest_move_of_the_host_A": 0.04, "guest_Bader_charge_e": -0.06, "guest_Hirshfeld_moment_muB": 0.0, "change_in_work_function_eV": 0.0, "segregation_energy_eV": 0.03}, "PBEsol": {"guest_Hirshfeld_moment_muB": 0.0}, "RPBE": {"guest_Hirshfeld_moment_muB": 0.0}, "change_in_work_of_separation_eV_per_guest": {"r²SCAN": 0.07, "PBEsol": 0.07, "RPBE": 0.05}, "at_this_coverage": {"r²SCAN": {"J_m2": 0.02, "percent_of_the_clean_work": 0.5}}, "agreement": "In r²SCAN and PBEsol it raises the work of separation of the interface. In RPBE the value is within 0.05 eV of zero. They span 0.02 eV, or 29% of the largest."}, "with_the_guest_on_the_face_of_the_other_material": {"form": "added, 1.4 Å beyond the outermost plane of the face of SiC", "r²SCAN": {"guest_to_neighbours_A": {"C": [2.07, 2.07, 2.08], "Si": [2.56, 2.56, 2.56]}, "largest_move_of_the_host_A": 0.17, "guest_Bader_charge_e": 0.74, "guest_Hirshfeld_moment_muB": 1.41, "change_in_work_function_eV": 0.14, "segregation_energy_eV": 0.05}, "PBEsol": {"guest_Hirshfeld_moment_muB": 1.01}, "RPBE": {"guest_Hirshfeld_moment_muB": 1.17}, "change_in_work_of_separation_eV_per_guest": {"r²SCAN": 0.09, "PBEsol": -0.01, "RPBE": 0.25}, "at_this_coverage": {"r²SCAN": {"J_m2": 0.02, "percent_of_the_clean_work": 0.7}}, "agreement": "In r²SCAN and RPBE it raises the work of this parting, which isn't the easiest. In PBEsol the value is within 0.05 eV of zero. They span 0.26 eV, or 104% of the largest."}, "notes_on_the_results": {"doubts": ["In r²SCAN, PBEsol and RPBE, on the faces, the cell without the guest is magnetic, and the guest can change its moments."]}}, "structure": {"about": "The lowest form at the interface, relaxed in r²SCAN, in Å, from the guest outwards. The interface is normal to z.", "cell": [[8.849, 2.189, 0.0], [-6.32, 6.568, 0.0], [0.0, 0.0, 24.694]], "atoms": "Ni 0.00 0.00 0.00; Cu -0.03 1.43 2.01; Cu -1.16 -0.82 2.04; Cu -2.50 -0.02 0.01; Cu 1.24 -2.17 0.03; Cu 1.23 0.74 -2.05; Cu -0.03 -1.46 -2.04; Cu 2.51 0.04 0.01; Cu 1.24 2.19 0.01; Cu -1.28 0.73 -2.05; Cu -1.29 2.17 0.00; Cu 1.35 -0.67 2.04; Cu -1.27 -2.22 0.02; Cu 2.49 -1.45 -2.04; Cu -2.56 1.35 2.05; Cu -0.03 2.92 -2.06; Cu -2.55 -1.47 -2.05; Cu 2.54 1.58 2.05; Cu 0.03 -2.93 2.14; C -0.07 1.49 3.99; C -0.90 -1.45 3.95; Cu 3.74 -2.17 0.03; Cu 1.22 -0.72 -4.11; Cu 1.24 -3.65 -2.03; Cu 3.77 0.74 -2.04; Cu 2.51 2.92 -2.04; Cu -3.74 -0.77 2.11; Cu -1.30 -0.72 -4.11; Cu -0.04 1.47 -4.12; Cu -3.80 0.73 -2.04; Cu -1.39 3.61 2.05; Cu 3.79 -0.66 2.10; Cu -1.30 -3.66 -2.04; Cu 1.15 3.70 2.06; Cu -2.56 2.93 -2.04; Cu -3.81 2.20 0.03; Cu 2.52 -2.93 2.15; Cu -2.58 -2.96 2.11; C 2.05 -0.70 3.95; Si -1.33 0.26 4.54; Si 1.62 1.00 4.54; Si 0.79 -1.92 4.54; C -3.02 0.74 3.95; Cu 2.49 1.47 -4.11; Cu -0.04 -2.92 -4.10; Cu -5.04 0.02 0.03; Cu 5.05 0.00 0.02; Cu -2.56 1.47 -4.11; C 2.89 2.23 3.95; C 1.20 -3.63 3.90; Si -0.50 3.18 4.54; Cu 2.49 -2.90 -4.10; Cu 3.75 -0.72 -4.11; Cu 5.02 -1.46 -2.04; Cu 1.23 3.65 -4.11; Cu -1.30 3.65 -4.11; Cu -2.57 -2.92 -4.11; Cu -3.82 -0.72 -4.11; Si -2.17 -2.65 4.56; Cu -5.09 1.47 2.15; Si 3.73 -1.20 4.55; Cu -0.05 0.01 -6.19; Si -3.44 2.44 4.54; Si -4.29 -0.47 4.56; C 4.99 0.02 3.90; C 4.13 -2.90 3.94; C -1.33 0.26 6.46; Cu 6.27 -2.20 0.01; Cu 2.47 0.01 -6.17; Cu 1.21 -2.18 -6.16; Cu -1.31 -2.18 -6.17; Cu 1.22 2.19 -6.19; Cu -2.57 0.02 -6.17; Cu -5.08 1.47 -4.10; Cu -1.30 2.20 -6.20; Cu -6.34 2.18 0.03; C 1.62 1.00 6.46; C 0.78 -1.93 6.45; Si 0.36 -0.22 7.07; C -0.49 3.19 6.46; C -2.18 -2.65 6.46; Cu 3.74 -2.18 -6.16; Si -1.75 1.96 7.07; C 3.73 -1.19 6.45; Cu -3.83 2.21 -6.16; Si -2.59 -0.95 7.08; Si 1.19 2.70 7.07; C -3.44 2.45 6.45; Si -0.49 -3.14 7.08; C -4.28 -0.47 6.46; Si 3.30 0.51 7.08; Si 2.46 -2.41 7.07; Cu 5.01 0.01 -6.16; Cu -5.10 0.01 -6.16; Si -6.40 1.73 4.54; Cu -0.07 -1.45 -8.24; C 7.08 -2.16 3.94; Cu 1.19 0.73 -8.28; Cu -1.32 0.76 -8.28; Si -4.71 1.24 7.07; Cu 2.45 -1.45 -8.22; Cu -2.59 -1.43 -8.21; Cu -0.04 2.93 -8.28; C 0.36 -0.22 8.97; Cu 3.73 0.73 -8.21; Cu 1.21 -3.63 -8.22; Si 5.41 -1.68 7.08; Cu 6.28 -2.19 -6.17; Cu 2.48 2.92 -8.24; Cu -1.30 -3.65 -8.22; Cu -3.85 0.77 -8.22; Cu -6.36 2.19 -6.16; Cu -2.58 2.95 -8.24; C -6.39 1.73 6.45; C -1.75 1.97 8.97; C -2.60 -0.95 8.98; C 1.20 2.70 8.97; C -0.49 -3.14 8.97; C 3.30 0.50 8.98; C 2.47 -2.42 8.97; Si -0.07 1.48 9.59; Cu 5.01 -1.45 -8.21; Si -0.91 -1.44 9.60; Si 2.04 -0.72 9.60; Si -3.02 0.75 9.60; C -4.71 1.23 8.97; Si 2.88 2.20 9.60; Si 1.20 -3.63 9.60; Cu -1.37 -0.66 -10.33; Cu 1.20 -0.75 -10.37; Cu -0.06 1.48 -10.50; C 5.42 -1.68 8.98; Cu 2.44 1.42 -10.33; Cu -0.05 -2.87 -10.33; Cu -2.62 1.50 -10.37; Si 4.99 0.02 9.61; Si 4.15 -2.90 9.60; Cu 3.75 -0.77 -10.23; Cu -2.56 -2.86 -10.23; Cu -3.91 -0.70 -10.23; Cu 2.49 -2.93 -10.33; Cu -1.27 3.68 -10.33; Cu 1.23 3.68 -10.37; C -0.06 1.48 11.50; C -0.91 -1.43 11.50; Cu -5.15 1.47 -10.33; C 2.04 -0.73 11.50; C -3.03 0.76 11.50; C 2.88 2.20 11.50; C 1.20 -3.63 11.50; Si 7.10 -2.17 9.60; Si -1.34 0.27 12.15; Si 1.62 0.97 12.15; Si 0.77 -1.94 12.17; C 4.99 0.02 11.50; Si -0.47 3.19 12.15; C 4.16 -2.90 11.50; Si -2.17 -2.65 12.16; Si 3.73 -1.21 12.16; Si -3.43 2.46 12.17; Si -4.29 -0.47 12.16; C 7.11 -2.17 11.50; Si -6.37 1.71 12.17"}, "run_times": ["relaxations with the learned potential PET-MAD, which propose the guest's sites, 3 runs (108 to 163 atoms): 90 to 408 s each on 16 vCPUs (AMD EPYC, Intel Xeon).", "r²SCAN relaxation, 6 runs (108 to 163 atoms): 104 to 298 s each on 8 vCPUs (AMD EPYC).", "r²SCAN single point, with a search for lower electronic states, in the DFT code, 3 runs (108 to 163 atoms): 27 to 87 s each on one H200.", "PBEsol stresses of the perfect crystal, for its lattice, in the DFT code (1 atoms): 4 s on 16 vCPUs (AMD EPYC).", "PBEsol single point, with a search for lower electronic states, in the DFT code, 2 runs (108 atoms): 355 to 542 s each on 8 vCPUs (AMD EPYC).", "RPBE stresses of the perfect crystal, for its lattice, in the DFT code (1 atoms): 5 s on 16 vCPUs (AMD EPYC).", "RPBE single point, with a search for lower electronic states, in the DFT code, 2 runs (108 atoms): 401 to 1,785 s each on 8 vCPUs (AMD EPYC, Intel Xeon).", "r²SCAN relaxation, 9 runs (163 atoms): 387 to 1,480 s each on 16 vCPUs (AMD EPYC, Intel Xeon).", "r²SCAN single point, with a search for lower electronic states, in the DFT code (163 atoms): 551 s on 16 vCPUs (AMD EPYC).", "r²SCAN single point, with a search for lower electronic states, in the DFT code, 6 runs (163 atoms): 335 to 1,654 s each on 32 vCPUs (AMD EPYC, Intel Xeon).", "PBEsol single point, with a search for lower electronic states, in the DFT code, 3 runs (163 to 164 atoms): 28 to 74 s each on one H100.", "PBEsol single point, with a search for lower electronic states, in the DFT code, 2 runs (163 atoms): 26 to 63 s each on one H200.", "RPBE single point, with a search for lower electronic states, in the DFT code, 3 runs (163 to 164 atoms): 33 to 78 s each on one H100.", "RPBE single point, with a search for lower electronic states, in the DFT code, 2 runs (163 atoms): 28 to 67 s each on one H200.", "r²SCAN relaxation (163 atoms): 20 s on one H200.", "r²SCAN relaxation, 6 runs (163 to 164 atoms): 22 to 34 s each on one H100.", "r²SCAN single point, with a search for lower electronic states, in the DFT code, 3 runs (163 to 164 atoms): 113 to 125 s each on one H100."]}